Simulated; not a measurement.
{"formula": "Bi2O3", "space_group": "P2_1/c", "property": "the band gap in LAK, TASK, mTASK or HLE17, semilocal stand-ins for a hybrid", "method": {"name": "a meta-GGA made for gaps, starting from the crystal as relaxed in r²SCAN", "program": "VASP 6.6.1", "settings": {"functional": "HLE17"}, "run_in": "HLE17", "in_general": "Each meta-GGA is self-consistent on the ground state's structure and magnetic order, without spin–orbit coupling. Against measured gaps, our mean signed errors for s–p semiconductors and for insulators over 4.5 eV were: TASK +0.1 and −0.5 eV, mTASK +0.4 and +0.5, LAK −0.2 and −2.4, HLE17 −0.3 and −1.7, and r²SCAN −0.6 and −2.5. All were low for oxides with empty d shells, and TASK averaged −0.7 in oxides and fluorides. VASP gives the levels, and our own scripts find the band edges. Any check in GPAW calls Libxc through a wrapper of our own for LAK and HLE17, and makes some of its PAW files afresh.", "caveats": ["HLE17's authors scaled its exchange and correlation empirically, partly to match semiconductors' measured band gaps, and this crystal may have been among those used."]}, "values": {"band_gap_in_HLE17_in_eV": 3.04, "excess_of_the_least_direct_gap_over_the_band_gap_in_HLE17_in_eV": 0.23}, "structure": {"cell": {"a": 5.87, "b": 8.222, "c": 7.514, "beta": 112.94}, "sites": [["Bi", "4e", 0.0239, 0.1821, 0.3623], ["Bi", "4e", 0.4589, 0.5419, 0.723], ["O", "4e", 0.232, 0.5288, 0.9911], ["O", "4e", 0.2652, 0.5478, 0.3731], ["O", "4e", 0.277, 0.1963, 0.2084]], "relaxed_in": "r²SCAN", "starting_structure": "a measured one from the Crystallography Open Database"}, "notes_on_the_results": {"notes": ["Band gap in HLE17, by VASP, on the structure that r²SCAN gave: 3.04 eV, indirect, from a point near k = (0.15, 0, −0.53) to Γ. The least direct gap is 3.28 eV, at a point near k = (0.32, 0, 0.21). Here k is in the reciprocal axes of the conventional cell.", "Band gap in r²SCAN itself, by our DFT code in the ground state: 2.76 eV, indirect, from a point near k = (0.14, 0, −0.52) to Γ."]}, "run_times": {"this_calculation": ["VASP, HLE17 ground state and band-edge search (20 atoms, 36 k-points): 17 min on 16 vCPUs (AMD EPYC)."]}}